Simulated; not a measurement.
{"formula": "Zn3BeS4", "space_group": "I-42m", "property": "piezoelectric response", "method": {"name": "r²SCAN, from the Berry phases and stresses of strained cells, the Born charges and the vibrations at Γ, at 0 K", "program": "dft", "known_error": "In our tests of r²SCAN on three crystals like wurtzite, d₃₃ was 2 to 20% from the measured one, and a soft crystal's coefficients, or those whose electrons' and atoms' parts largely cancel, can be much further off."}, "notes": ["The coefficients are the independent ones of one domain, in Voigt's notation, with x along a and y in the plane of a and b. e is for a held strain, and d for a free crystal.", "The remaining notes are on the crystal's structure and ground state.", "The gap in r²SCAN is typically 20 to 30% too narrow, by our tests."], "caution": "Some of these results are doubtful; see the notes after them.", "values": {"largest_longitudinal_e_C_per_m2": 0.07, "largest_longitudinal_d_pC_per_N": 0.6, "largest_shear_d_pC_per_N": 1.2, "size_of_hydrostatic_d_pC_per_N": 0.0, "largest_longitudinal_g_mV_m_per_N": 8.8, "largest_thickness_coupling_k2_percent": 0.0, "largest_shear_thickness_coupling_k2_percent": 0.1, "largest_clamped_film_e31f_C_per_m2": 0.07, "largest_harvesting_figure_GPa": 0.1, "e_C_per_m2": {"e14": -0.07, "e36": -0.05}, "d_pC_per_N": {"d14": -1.2, "d36": -1.0}, "elastic_constants_GPa": {"C11": 120, "C12": 65.1, "C13": 65.3, "C33": 118, "C44": 56.9, "C66": 57.2}}, "structure": {"cell": {"a": 5.262, "c": 10.485}, "sites": [["Zn", "2a", 0, 0, 0], ["Zn", "4d", 0, 0.5, 0.25], ["Be", "2b", 0, 0, 0.5], ["S", "8i", 0.2328, 0.2328, 0.3821]], "relaxed_in": "r²SCAN", "starting_structure": "a calculated one from the Alexandria database"}, "ground_state": {"method": "r²SCAN", "program": "dft", "energy_above_hull_meV_per_atom": 12, "magnetic_order": "none"}, "notes_on_the_results": {"notes": ["The longitudinal e is largest in size along (x, y, z) = (0.58, 0.58, 0.58), at −0.07 C/m². Of that, +0.76 comes from the electrons with the atoms held, and −0.83 from the atoms' shifts.", "A plate's most nearly longitudinal thickness vibration has a coupling k² of under 0.1%, however the plate is cut. A shear thickness vibration's k² is up to 0.1%, with the normal along the lattice's [110].", "In a film that its substrate holds in the plane, the transverse coefficient e₃₁,f, which is the charge on its faces for a stretch in the plane, is up to 0.07 C/m² in size, with the film's normal along a. The harvesting figure e₃₁,f²/ε is up to 0.1 GPa, with the normal along a, where the film's relative permittivity is 8.3.", "In size, the largest longitudinal d is 0.6 pC/N, along (x, y, z) = (0.58, 0.58, 0.58). The largest voltage coefficient g of a plate with electrodes on its faces, which is d over the free crystal's permittivity, both along its normal, is 8.8 mV m/N, along (x, y, z) = (0.58, 0.58, 0.58). The largest shear coefficient of any cut is 1.2 pC/N in size, with the field along a, and the shear in the plane normal to the field. The crystal isn't polar, so an equal pressure on all sides gives no polarisation.", "No total e here reaches 0.1 C/m², and two programs' values can differ by 0.02 C/m², so e and the figures that follow from it are rough."]}, "run_times": {"this_property": ["r²SCAN DFPT Γ-point phonons, permittivity and Born charges with their ground state (8 atoms, 75 k-points, 144-point k-mesh for the field's response in a reduced basis): 4.8 min on 4 vCPUs (Intel Xeon).", "r²SCAN single point with Berry-phase polarisation, 5 runs (8 atoms, 5×5×5 k-mesh): 15 to 22 s each on 4 vCPUs (Intel Xeon), summing to 92 s.", "Together these used 25 vCPU-minutes."]}}